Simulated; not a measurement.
{"formula": "CaRh2Ga2", "space_group": "I4/mmm", "property": "plasma frequency and Fermi velocity", "method": {"name": "r²SCAN", "program": "The DFT code and BoltzTraP2 26.3.1", "known_error": "In our tests on 28 metals, its plasma frequencies missed the measured ones by 13% in the median and were mostly too high, most of all in the magnets Fe and FeSn, at 1.7 and 2.6 times the measured."}, "notes": ["BoltzTraP2 interpolated the bands from 528 irreducible k-points. The sums over the Fermi surface are at 300 K, without spin–orbit coupling. The plasma frequency is Drude's, unscreened. All electrons are taken to have one mean free path λ, which isn't calculated. Correlations that make electrons heavier are left out."], "caution": "The crystal's structure or ground state is in some doubt; see the notes after the results.", "structure": {"cell": {"a": 4.287, "c": 9.86}, "sites": [["Ca", "2a", 0, 0, 0], ["Rh", "4d", 0, 0.5, 0.25], ["Ga", "4e", 0, 0, 0.3681]], "relaxed_in": "r²SCAN", "starting_structure": "a calculated one from the Open Quantum Materials Database"}, "values": {"plasma_frequency_eV": 3.01, "rms_fermi_velocity_1e5_m_per_s": 5.21, "resistivity_times_mean_free_path_1e-16_ohm_m2": 29.9, "lowest_plasma_frequency_eV": 2.42, "highest_plasma_frequency_eV": 3.26, "resistivity_times_mean_free_path_along_best_axis_1e-16_ohm_m2": 26.2, "resistivity_times_mean_free_path_along_worst_axis_1e-16_ohm_m2": 41.6}, "ground_state": {"method": "r²SCAN", "program": "dft", "energy_above_hull_meV_per_atom": 0, "magnetic_order": "none"}, "notes_on_the_results": {"notes": ["The plasma frequency is 3.26 eV in the ab plane and 2.42 along c, with a root mean square of 3.01. On their own k-mesh, these sums have 0.23 states per eV and atom at the Fermi level.", "The resistivity times λ is 26.2 × 10⁻¹⁶ Ω m² in the ab plane and 41.6 along c, with a harmonic mean of 29.9.", "The remaining notes are on the crystal's structure and ground state.", "Learned potentials relaxed some other structures of this formula and put them higher, and DFT didn't calculate them, so one may still be lower."]}, "run_times": {"this_property": ["r²SCAN single point with band energies, 4 runs (5 atoms, 512 k-points): from 11 s (bands at 89 k-points) to 25 s (bands at 320 k-points) on 4 vCPUs (AMD EPYC), summing to 75 s.", "r²SCAN single point with band energies (5 atoms, 512 k-points, bands at 528 k-points): 9 s on 16 vCPUs (AMD EPYC).", "BoltzTraP2, band interpolation and Boltzmann transport, 3 runs (5 atoms, 4 bands): from 7 s (89 irreducible k-points) to 7 s (528 irreducible k-points) on 4 vCPUs (Intel Xeon), summing to 21 s.", "Together these used 8.8 vCPU-minutes."]}}